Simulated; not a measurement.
{"material": "amorphous Si₆₃Al₂₈La₉ oxide", "family": "silicate, aluminate and oxynitride glasses", "design": {"Al": 28, "Mg": 0, "Sr": 0, "La": 9, "Y": 0, "Sc": 0, "Ta": 0, "Ti": 0, "nitrogen": 0}, "nominal_atomic_percent": {"Si": 22.38, "Al": 9.95, "La": 3.2, "O": 64.48}, "method": "A learned potential (a NEP fitted to r²SCAN) cooled 16 melts of about 399 atoms from 3830 K at 7 K/ps in LAMMPS. Anions were kept from pairing in the melts, and any percentage of N in the name is of the anions. The densities and neighbours are the potential's, at 300 K, over the 16 that stayed amorphous. The mean coordination counts the anions around a cation, which lie within 2.4 Å of Al, 3.2 Å of La and 2.1 Å of Si. The neighbours are counted in the same way. The rest are means over small cells, which the potential quenched faster. r²SCAN in the DFT code relaxed the atoms without spin, in a cell whose volume the potential had set, and HSE06 was run on the result. A gap lies between a cell's highest filled and lowest empty levels at Γ, so tail and defect states count. The formation energy is from the elements' crystals and O₂ and N₂ molecules, with no correction. The quench is many orders of magnitude faster than any real melt's, and the glass has no hydrogen or pores, so a deposited film may be denser or lighter. This composition may crystallise or unmix when it is really melted.", "check_against_measurements": {"summary": "This method's density was compared with 56 measurements on bulk silicate, aluminate and oxynitride glasses, of which 23 were new after the potential's last refit. It was 4% low on average and 11% low at worst, in the only glass with Ta, and a change between two glasses was off by 3.7% (root mean square). Only one glass had Ti, and every one with nitrogen also had Mg, Sr, Sc, Y or La. The number density is the same quantity over the known mean mass, so it has the same errors. No deposited film was compared, and nor was any gap, formation energy or coordination number.", "properties": {"density": {"bar": "met", "least_change_taken_as_resolved": "8%"}, "number density": {"bar": "met", "least_change_taken_as_resolved": "8%"}}}, "density_g_per_cm3": {"mean": 2.719, "standard_error": 0.009}, "atoms_per_nm3": {"mean": 69.035, "standard_error": 0.178}, "mean_coordination": {"mean": 4.3, "standard_error": 0.006}, "formation_energy_ev_per_atom": {"mean": -3.032, "standard_error": 0.008}, "r2scan_gap_ev": {"mean": 4.483, "standard_error": 0.116}, "hse06_gap_ev": {"mean": 5.887, "standard_error": 0.061}, "each_glass_density_g_per_cm3": [2.725, 2.743, 2.708, 2.72, 2.692, 2.67, 2.672, 2.645, 2.74, 2.699, 2.769, 2.73, 2.719, 2.743, 2.748, 2.787], "neighbours": {"Al": {"O": {"number": 4.119, "distance_angstrom": 1.785}}, "La": {"O": {"number": 6.951, "distance_angstrom": 2.603}}, "Si": {"O": {"number": 4.001, "distance_angstrom": 1.628}}}, "small_cells": {"asked": 6, "relaxed": 6, "with_hse06": 6, "whose_relaxation_ended_early": 0, "with_crystalline_order": 0}, "run_times": ["a learned potential's quench at 7 K/ps in LAMMPS, 4 melts to a run, 4 runs (397 to 402 atoms): 3,815 to 3,900 s each on 4 vCPUs (AMD EPYC).", "a learned potential's quench of 6 small cells in LAMMPS (79 atoms): 196 s on 4 vCPUs (AMD EPYC).", "r²SCAN relaxation, 6 runs (79 to 81 atoms): 33 to 134 s each on 16 vCPUs (AMD EPYC, Intel Xeon).", "r²SCAN single point, 6 runs (79 to 81 atoms): 6 to 14 s each on 16 vCPUs (AMD EPYC, Intel Xeon).", "HSE06 single point, 6 runs (79 to 81 atoms): 11 to 35 s each on 16 vCPUs (AMD EPYC, Intel Xeon)."]}